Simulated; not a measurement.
{"formula": "ZrS", "space_group": "P4/nmm", "property": "Raman spectrum", "method": {"name": "harmonic modes at Γ, from force constants by perturbation theory in r²SCAN", "program": "The DFT code, with our own scripts for the modes and their symmetries", "known_error": "In our tests on 8 metals, half of 23 measured Raman lines were met within 2.1%, but three were 13 to 15% off."}, "notes": ["Only a few kinds of bond are examined in naming a mode's motion, so it may also stretch others.", "The lines' areas aren't calculated.", "The k-points can move a metal's low modes far: in our tests a denser mesh raised one by half in one metal, and made a large imaginary one real in another."], "caution": "Some of these results are doubtful; see the notes after them.", "structure": {"origin_choice": 2, "cell": {"a": 3.602, "c": 5.552}, "sites": [["Zr", "2c", 0.25, 0.25, 0.1861], ["S", "2c", 0.25, 0.25, 0.7036]], "relaxed_in": "r²SCAN", "starting_structure": "a calculated one from the Materials Project"}, "values": {"lines_allowed_by_symmetry": 4, "strongest_line_cm-1": null, "strongest_line_percent_of_area": null, "strongest_line_efficiency_1e-9_per_cm_per_sr": null, "total_efficiency_1e-9_per_cm_per_sr": null, "lines": [{"frequency_cm-1": 30, "symmetry": "Eg", "kinetic_energy_and_motion": "Zr 83%, S 17%"}, {"frequency_cm-1": 204, "symmetry": "A1g", "kinetic_energy_and_motion": "Zr 98%"}, {"frequency_cm-1": 235, "symmetry": "A1g", "kinetic_energy_and_motion": "S 98%; stretches Zr–S"}, {"frequency_cm-1": 294, "symmetry": "Eg", "kinetic_energy_and_motion": "S 83%, Zr 17%; stretches Zr–S"}], "optical_modes_by_where_symmetry_allows_them": {"Raman": "2A1g + 2Eg", "infrared": "A2u + Eu"}}, "ground_state": {"method": "r²SCAN", "program": "dft", "energy_above_hull_meV_per_atom": 197, "magnetic_order": "none"}, "notes_on_the_results": {"notes": ["In r²SCAN the crystal has no gap, so any laser would be in resonance.", "A separate calculation of its harmonic spectrum, by frozen waves, found no imaginary mode at its own wavevectors.", "The remaining notes are on the crystal's structure and ground state.", "The crystal lies 197 meV per atom above another structure of this formula, one built by analogy with a form of HfS, in space group P-6m2."]}, "run_times": {"this_property": ["r²SCAN DFPT Γ-point phonons with their ground state (4 atoms, 2,704 k-points): 92 s on 16 vCPUs (AMD EPYC)."]}}